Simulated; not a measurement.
{"formula": "MgZn2(AsO4)2", "space_group": "P2_1/c", "property": "point defect", "of": {"defect": "Si on As's site"}, "method": {"name": "HSE06 supercell at one k-point, with the atoms held where r²SCAN left them after a search in PBEsol, and corrected for its size", "program": "VASP 6.6.1, with our DFT code for the band gap and the permittivities, and pydefect 0.10.1 for the correction", "known_error": "Only two deep acceptors' levels were checked, which were 0.06 and 0.13 eV deeper than measured; it binds localised holes less deeply than our study in r²SCAN, by up to 2 eV in the widest gaps."}, "notes": ["Charges from +3 to −1 were calculated, in a supercell of 78 atoms whose images lie 9.9 Å apart. There, at one mean-value k-point, away from Γ, VASP relaxed 20 defect structures with PBEsol, and then, with r²SCAN, the best at each charge that the defect held. A relaxation stops, often at its first step in the second functional, once it is predicted to gain under 4 meV more in the first or 8 meV in the second, and that gain is counted. One that runs out of steps may have up to 50 meV left. The size correction (after Kumagai and Oba) uses a static permittivity of 6.4 to 8.3 by axis.", "Only the nearest neighbours are listed, so longer bonds may be left out.", "The remaining notes are on the crystal's structure and ground state.", "The gap in r²SCAN is typically 20 to 30% too narrow, by our tests."], "caution": "Some of these results are doubtful; see the notes after them.", "values": {"host_band_gap_eV": 4.89, "stable_charges": null, "transition_levels": [{"charges": "+2/0", "above_valence_band_eV": null, "below_conduction_band_eV": null}, {"charges": "0/-1", "above_valence_band_eV": 1.39, "below_conduction_band_eV": 3.5}]}, "structure": {"cell": {"a": 5.296, "b": 8.401, "c": 8.871, "beta": 119.76}, "sites": [["Mg", "2a", 0, 0, 0], ["Zn", "4e", 0.0175, 0.1388, 0.6127], ["As", "4e", 0.3536, 0.6939, 0.3062], ["O", "4e", 0.1762, 0.6278, 0.7436], ["O", "4e", 0.2132, 0.5668, 0.1357], ["O", "4e", 0.2753, 0.6365, 0.4595], ["O", "4e", 0.2847, 0.1982, 0.1155]], "relaxed_in": "r²SCAN", "starting_structure": "a calculated one from the Materials Project"}, "ground_state": {"method": "r²SCAN", "program": "our DFT code", "energy_above_hull_meV_per_atom": 0, "magnetic_order": "none"}, "notes_on_the_results": {"notes": ["VASP then ran HSE06 on five of the defect's structures and on the perfect cell, with the atoms held. Those are the states that were stable in r²SCAN or might become so, and the hybrid hasn't tested any other charge. The valence-band top is the perfect cell's highest level, moved by r²SCAN's step from its k-point to the true top, and the gap of 4.9 eV is HSE06's by our DFT code.", "The study in r²SCAN has these doubts. The closed shell at a charge of +1 came out unstable beside a stable open one, from whose structure it wasn't started. So a lower form or spin of it may have been missed, and its energy and levels aren't settled. By this method a hole also traps itself in the perfect crystal, by 0.83 eV, so no more than the rest of its depth binds it to the defect. The hybrid ran only on its structures, so a level beside a charge of +1 isn't settled here either.", "As the Fermi level rises through the gap, the defect's charge seems to go from +2 to 0, then −1. (+2/0) isn't settled, and came out 0.87 eV above the valence-band top and 4.02 eV below the conduction-band bottom. It takes more than one electron at once (negative U), and there the charge +1 lies 0.40 eV higher. (0/−1) lies 1.39 eV above the valence-band top and 3.50 eV below the conduction-band bottom.", "Counting from the valence-band top, the study from r²SCAN's energies, in the same gap, has (+2/0) unsettled at 0.40 eV; (0/−1) at 2.07 eV. That study's energy at a charge of 0 isn't plain r²SCAN's, whose self-interaction tends to spread a carrier. The trapped hole's energy is taken from its orbital, as calculated in the same structure without that carrier. Not all of that study's levels are settled.", "At a charge of −1, it has 4 O at 1.63 Å, where As had 4 O at 1.68 to 1.71 Å. At a charge of 0, with one unpaired electron and 83% of the atoms' spin on two O, it has 4 O at 1.60 to 1.67 Å, where As had 4 O at 1.68 to 1.71 Å. At a charge of +2, with one unpaired electron and 68% of the atoms' spin on one O, it has 4 O at 1.57 to 1.72 Å, where As had 4 O at 1.68 to 1.71 Å (of which 1 O is now 2.43 Å away), and lies 1.3 Å off the site, and one O atom has moved 2.3 Å off its site, and two O have formed a bond of 1.37 Å.", "At a charge of +2, HSE06 leaves a force of 1.4 eV/Å, net of any in the perfect cell, on an atom, so that state might gain up to some tenths of an eV by relaxing. With self-interaction taken out, the study in r²SCAN traps a hole 2.07 eV from the valence-band top, at a charge of 0. Methods can differ by half an eV or more on such a carrier, even on one structure.", "HSE06 often makes so wide a gap too narrow, by a few tenths of an eV or, in the widest, by over 2 eV, so levels may lie further from one edge or both than is given, and one just inside the true gap may be missed."]}, "run_times": {"this_property": ["Our DFT code, r²SCAN single point (26 atoms, 36 k-points): 28 s on 4 vCPUs (Intel Xeon).", "Our DFT code, HSE06 single point with band energies (26 atoms, 20 k-points, bands at 4 k-points): 2.4 min on 16 vCPUs (Intel Xeon).", "Our DFT code, r²SCAN single point with band energies (26 atoms, 60 k-points, bands at 4 k-points): 6 s on 16 vCPUs (AMD EPYC).", "Our DFT code, r²SCAN DFPT Γ-point phonons, permittivity and Born charges with their ground state (26 atoms, 36 k-points, further k-points of its own for the field's response): 1.9 min on 16 vCPUs (Intel Xeon).", "pydefect, finite-size charge corrections, 33 runs: 2 to 3 s each on 4 vCPUs, summing to 78 s.", "Its runs, timed or not, include those on the perfect crystal, and the semilocal search for the defect's structures."]}}